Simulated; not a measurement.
{"formula": "Cs3AsCl6", "space_group": "P2_1/c", "property": "spin–orbit splittings at the band edges", "method": {"name": "r²SCAN with spin–orbit coupling", "program": "dft", "known_error": "In our tests on 11 semiconductors with no atom heavier than tellurium, r²SCAN's split-off energies were typically 5% under the measured ones (in Carrier and Wei, arXiv:cond-mat/0403409), while its gaps are usually too narrow, and its spin splittings have had only one test against measurement (Sakano et al., arXiv:1205.3005)."}, "notes": ["The bands, and so the gap, were made self-consistent with spin–orbit coupling, with no atom moved.", "The crystal has an inversion, which with time reversal keeps every level twofold, so no band's spins are split.", "Coordinates of k are in the reciprocal axes of the conventional cell.", "The remaining notes are on the crystal's structure and ground state.", "The gap of a halide in r²SCAN+rVV10 is typically 25 to 35% too narrow, by our tests."], "caution": "The crystal's structure or ground state is in some doubt; see the notes after the results.", "values": {"r²SCAN_gap_without_the_coupling_eV": 3.79, "r²SCAN_gap_with_the_coupling_eV": 3.69, "valence_top_at": "zone-boundary point k = (0, 0.5, 0.5)", "conduction_bottom_at": "zone-boundary point k = (0.5, 0, −1)", "valence_spin_splitting_meV": 0, "valence_spin_splitting_coefficient_α_eV_Å": 0, "conduction_spin_splitting_meV": 0, "conduction_spin_splitting_coefficient_α_eV_Å": 0}, "structure": {"cell": {"a": 7.522, "b": 8.292, "c": 13.58, "beta": 123.99}, "sites": [["Cs", "2a", 0, 0, 0], ["Cs", "4e", 0.2823, 0.0742, 0.7532], ["As", "2d", 0.5, 0, 0.5], ["Cl", "4e", 0.2035, 0.0251, 0.2855], ["Cl", "4e", 0.2546, 0.6541, 0.0358], ["Cl", "4e", 0.3947, 0.2371, 0.0459]], "relaxed_in": "r²SCAN+rVV10", "starting_structure": "a calculated one from the Alexandria database"}, "ground_state": {"method": "r²SCAN+rVV10", "program": "dft", "energy_above_hull_meV_per_atom": 64, "magnetic_order": "none"}, "notes_on_the_results": {"notes": ["Without the coupling, neither edge is a threefold level that lies clear of the other bands, so no split-off energy is given.", "The remaining notes are on the crystal's structure and ground state.", "Learned potentials relaxed some other structures of this formula and put them higher, and DFT didn't calculate them, so one may still be lower."]}, "run_times": {"this_property": ["r²SCAN single point (20 atoms, 18 k-points): 6 s on 4 vCPUs (AMD EPYC).", "r²SCAN single point (20 atoms, 60 k-points): 11 s on 16 vCPUs (Intel Xeon).", "r²SCAN single point with band energies, 2 runs (20 atoms, 18 k-points): 17 s (bands at 34 k-points) and 24 s (bands at 57 k-points) on 16 vCPUs (Intel Xeon).", "r²SCAN+SOC single point with band energies (20 atoms, 18 k-points, with a search for the band edges over many further k-points): 29 s on 16 vCPUs (Intel Xeon).", "Together these used 22 vCPU-minutes."]}}